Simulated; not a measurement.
{"formula": "Eu(CH3ON)2(HCO2)3", "space_group": "C2", "property": "orbital make-up of the electronic states", "method": {"name": "r²SCAN, with Löwdin's projections of the states", "program": "our DFT code", "known_error": "In our tests on 61 crystals, our DFT code and VASP agreed within 0.05 eV on a centre and 1 point on a share nine times in ten, but another choice of orbitals often changes a share by 10 to 60% of itself, and typically moves a centre by 0.1 eV, or by 0.3 for an early metal's d and 0.7 for a metal's p."}, "notes": ["Our DFT code projects the states on free atoms' orbitals, made orthogonal by Löwdin's method, and our own script averages over energy, so counts and shares are approximate.", "A shell's centre is the mean energy of the middle 80% of its filled states, over all its element's atoms, and its marks are the means around their 10% and 90% points. Its count includes its share of the bonds, so a formally empty shell has one too.", "What a shell has below the lowest energy that is counted, as in the 2s bands of N, O and F, is left out, so its count can be short.", "Energies are from the valence-band top, and states are counted down to −12 eV. A shell may have gaps between its marks, so its centre is a mean and needn't be a level. Weight in a distant band can pull a mark far out, and the centre too.", "The shares of the highest filled and the lowest empty state are means over any states that are degenerate with them. Those within 0.3 eV can differ, since a flatter band nearby can outweigh that state.", "The rest of the states lies in shells that aren't named, such as most elements' outer s, or in no orbital, as between the atoms. Most metals' empty p shells aren't projected on, so their neighbours' counts and shares take in part of that weight.", "The d shell of Eu is wide enough to take in part of the neighbours' states, so its weight in the filled states can be too high.", "These states are calculated without spin–orbit coupling, which would split Eu 4f.", "The remaining notes are on the crystal's structure and ground state.", "r²SCAN puts Eu's filled 4f levels too high, which narrows the gap of a compound of divalent Eu or closes it, and its volume can be 5% too small. It also binds trivalent Eu too weakly, by about 0.6 eV for each Eu atom beyond its usual error, in our test against measurement.", "Beside the open 4f shell of trivalent Ce, Eu or Yb, the gap in r²SCAN usually opens at the 4f levels, and was 4 to 8 times too narrow in our tests on five oxides.", "r²SCAN can choose the wrong magnetic order, or give one to a crystal that really has none."], "caution": "The crystal's structure or ground state is in some doubt; see the notes after the results.", "values": {"filled_shells": {"N 2p": {"electrons_per_atom": 4.1, "centre_eV": -5.25, "lower_mark_eV": -9.8, "upper_mark_eV": -0.7}, "H 1s": {"electrons_per_atom": 0.7, "centre_eV": -6.06, "lower_mark_eV": -9.7, "upper_mark_eV": -0.6}, "Eu 5d": {"electrons_per_atom": 1.1, "centre_eV": -4.16, "lower_mark_eV": -7.6, "upper_mark_eV": -0.9}, "Eu 4f": {"electrons_per_atom": 6.2, "centre_eV": -0.84, "lower_mark_eV": -1.5, "upper_mark_eV": -0.2}, "C 2p": {"electrons_per_atom": 2.0, "centre_eV": -5.69, "lower_mark_eV": -8.7, "upper_mark_eV": -3.9}, "O 2p": {"electrons_per_atom": 4.7, "centre_eV": -2.82, "lower_mark_eV": -6.7, "upper_mark_eV": -0.5}}, "shares_within_0.3_eV_of_the_valence_band_top_percent": {"O 2p": 49, "Eu 4f": 39, "H 1s": 5, "N 2p": 3, "C 2p": 1, "the rest": 2}, "shares_within_0.3_eV_of_the_conduction_band_bottom_percent": {"Eu 4f": 85, "O 2p": 12, "Eu 5d": 1, "H 1s": 1, "the rest": 1}, "shares_of_the_highest_filled_state_percent": {"O 2p": 61, "Eu 4f": 22, "H 1s": 9, "N 2p": 3, "C 2p": 2, "the rest": 3}, "shares_of_the_lowest_empty_state_percent": {"Eu 4f": 88, "O 2p": 8, "H 1s": 1, "N 2p": 1, "the rest": 1}, "other_spins_edge_below_the_valence_band_top_eV": 0.2, "other_spins_edge_above_the_conduction_band_bottom_eV": 3.87, "top_and_bottom_have_opposite_spins": false}, "structure": {"cell": {"a": 11.521, "b": 7.176, "c": 6.582, "beta": 108.89}, "sites": [["N", "4c", 0.1499, 0, 0.9699], ["H", "2a", 0, 0.5902, 0], ["H", "4c", 0.0132, 0.9682, 0.6871], ["H", "4c", 0.123, 0.1345, 0.9692], ["H", "4c", 0.1941, 0.1663, 0.3824], ["H", "4c", 0.2172, 0.9455, 0.0975], ["Eu", "2b", 0, 0.5179, 0.5], ["C", "2a", 0, 0.4378, 0], ["C", "4c", 0.0892, 0.8959, 0.8057], ["C", "4c", 0.2435, 0.2309, 0.5386], ["O", "4c", 0.0052, 0.3554, 0.8338], ["O", "4c", 0.1129, 0.7297, 0.7813], ["O", "4c", 0.1453, 0.6953, 0.3754], ["O", "4c", 0.182, 0.3367, 0.6182]], "relaxed_in": "r²SCAN", "starting_structure": "a measured one from the Crystallography Open Database"}, "ground_state": {"method": "r²SCAN", "program": "our DFT code", "energy_above_hull_meV_per_atom": 128, "magnetic_order": "ferromagnetic", "kind_of_order_is_decided_in_this_method": false}, "notes_on_the_results": {"notes": ["The remaining notes are on the crystal's structure and ground state.", "Its Eu has a moment of about 6 μB, which marks it as trivalent, or nearly so. The real trivalent ion has no moment in its ground state, since its orbital moment, which is left out here, cancels its spin. r²SCAN also puts its one empty majority-spin 4f level at or just above the Fermi level, which closes any real gap or makes it far too narrow.", "The magnetic order is undecided, since the lowest states are too close to rank with confidence.", "The gap depends on the order: in r²SCAN and on the same k-points, another state, with opposed spins and no net moment, has a gap that is 0.06 eV wider."]}, "run_times": {"this_property": ["Our DFT code, r²SCAN single point with density of states (25 atoms, 5×5×5 k-mesh, 900-point k-mesh for the density of states, spin-polarised): 3.9 min on 16 vCPUs (Intel Xeon)."]}}